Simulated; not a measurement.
{"formula": "SrMgAu2Ga", "space_group": "I-4m2", "property": "Bader charges", "method": {"name": "r²SCAN, with Bader's analysis of the density", "program": "our DFT code", "known_error": "In our tests on over 100 crystals, our DFT code's and VASP's mean charges of an element differed by 0.01 e in the median, and by about 0.3 e at most, in perchlorates, where our DFT code's match a calculation with all the electrons."}, "notes": ["A Bader charge is not an oxidation state: in a salt it's usually smaller, and in an alloy it also counts how the atoms share the space.", "Our own script averages the atoms' charges, and gives any maximum of the density on a bond between two like atoms of a non-metal or metalloid to those atoms.", "Electrons between the atoms, as in an electride, count as an atom's unless the density has a maximum there.", "The values leave out spin–orbit coupling."], "structure": {"cell": {"a": 4.329, "c": 11.967}, "sites": [["Sr", "2a", 0, 0, 0], ["Mg", "2c", 0, 0.5, 0.25], ["Au", "4e", 0, 0, 0.3827], ["Ga", "2d", 0, 0.5, 0.75]], "relaxed_in": "r²SCAN", "starting_structure": "a calculated one from the Alexandria database"}, "values": {"mean_charges_e": {"Sr": 1.44, "Mg": 1.53, "Au": -1.53, "Ga": 0.1}, "mean_basin_volumes_Å3": {"Sr": 19.4, "Mg": 6.8, "Au": 32.9, "Ga": 20.0}}, "ground_state": {"method": "r²SCAN", "program": "our DFT code", "energy_above_hull_meV_per_atom": 22, "magnetic_order": "none"}, "run_times": {"this_property": ["Our DFT code, r²SCAN single point with Bader charges (5 atoms, 864 k-points): 26 s on 4 vCPUs (AMD EPYC)."]}}